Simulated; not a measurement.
{"formula": "YZn2Al", "space_group": "Cmcm", "property": "electric field gradients and quadrupole couplings", "method": {"name": "r²SCAN", "program": "dft", "known_error": "In our tests on 74 crystals, 83 quadrupole couplings of various elements lay typically 10% from the measured ones, and within 25% four times in five, though small ones can be far off."}, "notes": ["The gradients are for atoms at rest. Vzz is the tensor's principal value of largest size. A coupling is the size of eQVzz/h, for the isotope's tabulated quadrupole moment Q (Stone, IAEA, INDC(NDS)-0833, 2021). A site's number counts its element's sites in the structure's order."], "caution": "Some of these results are doubtful; see the notes after them.", "structure": {"cell": {"a": 4.03, "b": 18.091, "c": 4.235}, "sites": [["Y", "4c", 0, 0.1071, 0.25], ["Zn", "4c", 0, 0.4682, 0.25], ["Zn", "4c", 0, 0.7474, 0.25], ["Al", "4c", 0, 0.332, 0.25]], "relaxed_in": "r²SCAN", "starting_structure": "a calculated one from the Alexandria database"}, "values": {"sites": {"Y": {"Vzz_1e21_V_per_m2": -2.9, "asymmetry": 0.77}, "Zn1": {"Vzz_1e21_V_per_m2": 5.79, "asymmetry": 0.04, "isotope": "67Zn", "quadrupole_coupling_size_MHz": 17.1, "highest_NQR_line_MHz": 5.12}, "Zn2": {"Vzz_1e21_V_per_m2": -3.29, "asymmetry": 0.15, "isotope": "67Zn", "quadrupole_coupling_size_MHz": 9.69, "highest_NQR_line_MHz": 2.89}, "Al": {"Vzz_1e21_V_per_m2": -0.08, "asymmetry": 0.23, "Vzz_axis": "along a", "isotope": "27Al", "quadrupole_coupling_size_MHz": 0.3, "highest_NQR_line_MHz": 0.089}}}, "ground_state": {"method": "r²SCAN", "program": "dft", "energy_above_hull_meV_per_atom": 59, "magnetic_order": "none"}, "notes_on_the_results": {"notes": ["At Al, a coarser mesh of k-points changes the gradient by 20%.", "By Löwdin's projections, Al's p orbital along the axis of Vzz holds 1.05 electrons, and the two across it 1.06 each on average. These counts move charge from anions to cations, so they compare only between sites with like neighbours, and to about 0.03 electron. In our tests an imbalance of under 0.2 electron followed the gradient poorly.", "At Y, Zn1 and Zn2, a coarser mesh of k-points may change the gradient by up to a quarter, or by 0.04 × 10²¹ V/m² where it is small.", "The remaining notes are on the crystal's structure and ground state.", "Another structure of this formula, one from Alexandria in space group Cmcm too but with its atoms arranged differently, lies 54 meV per atom below the crystal."]}, "run_times": {"this_property": ["r²SCAN single point with electric field gradients, 2 runs (8 atoms): 10 s (1,296 k-points) and 19 s (2,520 k-points) on 16 vCPUs (Intel Xeon).", "r²SCAN single point (8 atoms, 576 k-points): 24 s on 4 vCPUs (Intel Xeon).", "Together these used 9.3 vCPU-minutes."]}}